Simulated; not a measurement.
{"formula": "AgTaS3", "space_group": "P2_1/m", "property": "spin–orbit splittings at the band edges", "method": {"name": "r²SCAN with spin–orbit coupling", "program": "dft", "known_error": "In our tests on 11 semiconductors with no atom heavier than tellurium, r²SCAN's split-off energies were typically 5% under the measured ones (in Carrier and Wei, arXiv:cond-mat/0403409), while its gaps are usually too narrow, and its spin splittings have had only one test against measurement (Sakano et al., arXiv:1205.3005)."}, "notes": ["The bands, and so the gap, were made self-consistent with spin–orbit coupling, with no atom moved.", "The crystal has an inversion, which with time reversal keeps every level twofold, so no band's spins are split.", "Coordinates of k are in the reciprocal axes of the conventional cell.", "The remaining notes are on the crystal's structure and ground state.", "r²SCAN+rVV10 puts Cu's and Ag's filled d levels too high, so such a compound's gap is typically 0.6 to 1.1 eV too narrow, and can close."], "structure": {"cell": {"a": 7.079, "b": 3.269, "c": 8.549, "beta": 102.12}, "sites": [["Ag", "2e", 0.0254, 0.25, 0.1618], ["Ta", "2e", 0.4052, 0.25, 0.7669], ["S", "2e", 0.3644, 0.25, 0.3], ["S", "2e", 0.6771, 0.25, 0.0321], ["S", "2e", 0.811, 0.25, 0.3915]], "relaxed_in": "r²SCAN+rVV10", "starting_structure": "a calculated one from the Alexandria database"}, "values": {"r²SCAN_gap_without_the_coupling_eV": 0.34, "r²SCAN_gap_with_the_coupling_eV": 0.36, "valence_top_at": "zone-boundary point k = (0.5, 0, 0)", "conduction_bottom_at": "zone-boundary point k = (0.5, 0, 0)", "valence_spin_splitting_meV": 0, "valence_spin_splitting_coefficient_α_eV_Å": 0, "conduction_spin_splitting_meV": 0, "conduction_spin_splitting_coefficient_α_eV_Å": 0}, "ground_state": {"method": "r²SCAN+rVV10", "program": "dft", "energy_above_hull_meV_per_atom": 54, "magnetic_order": "none"}, "notes_on_the_results": {"notes": ["Without the coupling, neither edge is a threefold level that lies clear of the other bands, so no split-off energy is given.", "The remaining notes are on the crystal's structure and ground state.", "The crystal's relaxation began in space group P-1 with 10 atoms in the primitive cell, and ended within 0.03 Å of the higher symmetry of space group P2_1/m.", "The crystal lies 54 meV per atom above another structure of this formula, a measured one (COD 1509528) in space group Cmcm."]}, "run_times": {"this_property": ["r²SCAN single point (10 atoms, 56 k-points): 10 s on 4 vCPUs (Intel Xeon).", "r²SCAN single point (10 atoms, 216 k-points): 6 s on 16 vCPUs (AMD EPYC).", "r²SCAN single point with band energies (10 atoms, 120 k-points, bands at 336 k-points): 10 s on 16 vCPUs (AMD EPYC).", "r²SCAN single point with band energies (10 atoms, 120 k-points, bands at 7 k-points): 12 s on 4 vCPUs (Intel Xeon).", "r²SCAN+SOC single point with band energies (10 atoms, 84 k-points, with a search for the band edges over many further k-points): 11 s on 16 vCPUs (AMD EPYC).", "Together these used 8.7 vCPU-minutes."]}}